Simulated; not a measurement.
{"formula": "KH", "space_group": "Fm-3m", "property": "relaxed structure and ground state", "method": {"name": "r²SCAN", "program": "dft", "in_general": "The crystal is relaxed with density functional theory in a plane-wave PAW code, using r²SCAN, a meta-GGA functional, with spin. DFT starts from a learned potential's guess (PET-MAD or PET-OMat) where that lies near the starting structure, and from the starting structure too where the guess goes far. A few collinear magnetic orders are tried wherever a moment survives, and the relaxation keeps the starting symmetry unless such an order lowers it. All this is at 0 K, for perfectly ordered crystals, without zero-point energy, spin–orbit coupling, a Hubbard U or long-range dispersion forces."}, "values": {"volume_Å3_per_atom": 22.64, "density_g_per_cm3": 1.47, "formation_energy_eV_per_atom": -0.292, "cohesive_energy_eV_per_atom": 1.88, "band_gap_eV": 3.88, "least_direct_gap_eV": 3.88, "magnetic_order": "none"}, "structure": {"cell": {"a": 5.658}, "sites": [["K", "4a", 0, 0, 0], ["H", "4b", 0.5, 0.5, 0.5]], "relaxed_in": "r²SCAN", "starting_structure": "a measured one from the Crystallography Open Database", "before_relaxation": {"space_group": "Fm-3m", "cell": {"a": 5.7}, "sites": [["K", "4a", 0, 0, 0], ["H", "4b", 0.5, 0.5, 0.5]]}}, "measured": ["Measured at an unlisted temperature: a = 5.700 Å (Wyckoff, Crystal Structures, volume 1, 1963; COD 9008653). The relaxed volume is 2.2% smaller."], "notes_on_the_results": {"notes": ["Relaxed KH: space group Fm-3m, 2 atoms in the primitive cell, 22.64 Å³ per atom, 1.47 g/cm³", "Neighbours: K has 6 H at 2.83 Å [KH₆ octahedron]. H has 6 K at 2.83 Å.", "Formation energy: −0.292 eV per atom, from bcc K (space group Im-3m) and H₂ molecules.", "Cohesive energy: 1.88 eV per atom, from free atoms. The elements' own are K 0.85, H 2.34.", "Magnetism: no moments survive from a start with parallel spins.", "Band gap (r²SCAN): 3.88 eV, direct, at L."]}, "run_times": {"this_calculation": ["r²SCAN single point (2 atoms, 6×6×6 k-mesh, spin-polarised): 3 s on 4 vCPUs (AMD EPYC).", "r²SCAN relaxation, 2 runs (2 atoms): 3 s (9×9×9 k-mesh, 2 steps) and 4 s (6×6×6 k-mesh, 4 steps) on 4 vCPUs (AMD EPYC).", "r²SCAN single point with band energies, 2 runs (2 atoms, 6×6×6 k-mesh): 3 s (bands at 3 k-points) and 4 s (bands at 53 k-points) on 4 vCPUs.", "Together these used 68 vCPU-seconds."]}}